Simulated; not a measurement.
{"formula": "MgTa2O6", "space_group": "Pbcn", "property": "point defect", "of": {"defect": "Ce on Mg's site"}, "method": {"name": "r²SCAN supercell at one k-point, searched from several starting structures in PBEsol, corrected for its size, and set against HSE06's band edges", "program": "VASP 6.6.1, with our DFT code for the band edges and the permittivity, and pydefect 0.10.1 for the correction", "known_error": "Levels of a 4f shell weren't checked against measurement, but in r²SCAN Eu's lay 1.1 and 2.9 eV nearer the valence band, in two crystals, than an empirical model of spectra puts them; formation energies were 0.5 eV off for Schottky and Frenkel pairs, nearly all in halides, and a like calculation of neutral oxygen vacancies was 0.8 eV off."}, "notes": ["Charges from +2 to −4 were calculated, in a supercell of 144 atoms whose images lie 11.4 Å apart. There, at one mean-value k-point, away from Γ, VASP relaxed 29 defect structures with PBEsol, and then, with r²SCAN, the best at each charge that the defect held. A relaxation stops, often at its first step in the second functional, once it is predicted to gain under 4 meV more in the first or 8 meV in the second, and that gain is counted. One that runs out of steps may have up to 50 meV left. The size correction (after Kumagai and Oba) uses a static permittivity of 12 to 24 by axis.", "Where Ce has a partly filled d or f shell, its levels are less sure, since r²SCAN misplaces such a shell. Spin–orbit coupling is left out, though it is strong in the f shell of Ce.", "Its structure at a charge of −2 isn't described here, and may differ by bonds that are broken or made. Only the nearest neighbours are listed, so longer bonds may be left out. In such a compound of Ta, HSE06's gap may be too wide as well as too narrow, and the levels' depths err with it. The edges' error also passes into the formation energies of charged states, and of those with a shallow or localised carrier.", "The remaining notes are on the crystal's structure and ground state.", "In a wide-gap oxide of Ti, V, Nb, Ta, Mo or W, the gap in r²SCAN is typically 0 to 15% below the measured edge of absorption, by our tests."], "caution": "Some of these results are doubtful; see the notes after them.", "values": {"host_band_gap_eV": 5.76, "stable_charges": null, "transition_levels": [{"charges": "+2/+1", "above_valence_band_eV": 3.39, "below_conduction_band_eV": 2.37}, {"charges": "+1/-2", "above_valence_band_eV": null, "below_conduction_band_eV": null}, {"charges": "-2/-3", "above_valence_band_eV": null, "below_conduction_band_eV": null}], "formation_energy_with_fermi_level_at_valence_band_top_eV": {"+2": -6.39, "+1": -3.01, "0": 2.65, "-2": null, "-3": 18.43}, "formation_energy_with_fermi_level_in_mid_gap_eV": -0.63, "growth_for_these_energies": {"favours_the_defect": "most", "chemical_potentials_from_elements_at_0_K_eV": {"Ce": -3.4, "Mg": -1.99}, "in_equilibrium_with": ["elemental Ta", "solid CeTaO₄ from the Materials Project", "solid CeTa₃O₉ (structure by analogy)"]}, "unpaired_electrons": {"+2": 0, "+1": 1, "-2": 0, "-3": 1}, "capture_of_a_carrier": {"charge_before": 1, "captures": "hole", "zero_phonon_line_eV": 3.39, "relaxation_energy_eV": 0.99, "mean_phonon_energy_meV": 84, "huang_rhys_factor": 11.8, "classical_barrier_to_nonradiative_capture_eV": 1.45, "emission_peak_if_radiative_eV": 2.4, "emission_width_at_300_K_eV": 0.71}}, "structure": {"cell": {"a": 14.19, "b": 5.713, "c": 5.038}, "sites": [["Mg", "4c", 0, 0.1606, 0.25], ["Ta", "8d", 0.1598, 0.3215, 0.7424], ["O", "8d", 0.0793, 0.1155, 0.5902], ["O", "8d", 0.0962, 0.3952, 0.0712], ["O", "8d", 0.2442, 0.3745, 0.4176]], "relaxed_in": "r²SCAN", "starting_structure": "a guess, made by putting other elements into another crystal's structure, and relaxing or resizing it with learned potentials"}, "ground_state": {"method": "r²SCAN", "program": "our DFT code", "energy_above_hull_meV_per_atom": 0, "magnetic_order": "none"}, "notes_on_the_results": {"notes": ["Aligned by the mean electrostatic potential, HSE06's valence-band top lies 0.75 eV below r²SCAN's, and its conduction-band bottom 0.36 eV above r²SCAN's, whose gap is 4.66 eV with the supercell's settings. These values leave out spin–orbit coupling, which narrows the ground state's gap by 0.03 eV. Unless it is said below, a deep level stays put while those edges move, so its depth changes by that edge's shift.", "At a charge of −3 the electron has a wide orbital made of the band's own states, so that electron's energy is counted from the conduction-band bottom, and moves with it from r²SCAN to HSE06.", "At a charge of +2, it has 6 O at 2.16 to 2.27 Å, where Mg had 6 O at 2.07 to 2.11 Å. At a charge of +1, with one unpaired electron and 94% of the atoms' spin on one Ce, it has 6 O at 2.24 to 2.39 Å, where Mg had 6 O at 2.07 to 2.11 Å. At a charge of −3, with one unpaired electron and 38% of the atoms' spin on one Ce, it has 6 O at 2.14 to 2.46 Å, where Mg had 6 O at 2.07 to 2.11 Å, and lies 0.3 Å off the site.", "At a charge of +1 the defect can capture a hole from the valence-band top, which frees 3.39 eV. The atoms then move, by 1.5 amu^½ Å in mass-weighted distance, and give 0.99 eV to phonons, so the emission peaks at 2.40 eV. Of that relaxation, 0.34 eV is the correction for the cell's size, mostly for the ions' polarisation beyond it. The motion and its forces are only those within the cell. By the forces that set off that motion, the phonons' mean energy is 84 meV, and so the Huang–Rhys factor is 12. That makes the band 0.68 eV wide at half its height in the cold, and 0.71 eV at 300 K. The two states' parabolas cross 1.4 eV up, which is the classical barrier to capture without light. Any error in HSE06's gap passes into these energies. Stiff modes rule the phonons' mean energy, so the Huang–Rhys factor is a lower bound. This isn't the light of a transition within Ce's own d or f shells, which wasn't calculated. The hole is taken from its band's edge, though by this method it first traps itself in this crystal, by 0.69 eV, which would lower the zero-phonon line by as much. In our tests in GaN, this method's emission peaks were 0.15 to 0.9 eV too low.", "These further numbers aren't settled. By r²SCAN's own states, at +2, +1, 0, −2, −3 and −4, (+1/−3) lies 0.40 eV below the conduction-band bottom. A carrier in a wide orbital is counted from its band edge there, and moves with it from r²SCAN to HSE06. The energy of so spread an electron depends on the cell. At its one k-point, the perfect crystal's lowest empty level lies 0.01 eV above the conduction-band bottom. With a calculated band mass of 2.3 free-electron masses, a hydrogen-like model would bind the hole at a charge of −1 by roughly 0.43 eV, though it doesn't hold for so tight an orbit.", "The closed shell at a charge of −2 came out unstable beside a stable open one, from whose structure it wasn't started. So a lower form or spin of it may have been missed, and its energy and levels aren't settled. A charge of −1 may be stable too, since there is only a bound on its energy.", "These numbers aren't settled, and are only for information. The charges that came out stable are +2, +1 and −3. With the Fermi level at the valence-band top, the formation energy came out at 14.98 eV at a charge of −2. Counted from the valence-band top, the runs put the level (+1/−3) at 5.36 eV.", "With the Fermi level at the valence-band top, the formation energy is 24.51 eV at a charge of −4. By these runs that charge is never stable, and in a larger cell the defect may not keep it.", "O₂ is taken as no richer than at 1000 K and 1 bar, and all else is at 0 K. With the Fermi level less than 3.20 eV above the valence-band top its energy is below zero, so it would form until it had pushed the Fermi level back."]}, "run_times": {"this_property": ["Our DFT code, r²SCAN single point (36 atoms, 24 k-points): 12 s on 4 vCPUs (Intel Xeon).", "Our DFT code, HSE06 single point with band energies (36 atoms, 18 k-points, bands at 2 k-points): 74 s on 16 vCPUs (AMD EPYC).", "Our DFT code, r²SCAN single point with band energies (36 atoms, 50 k-points, bands at 4 k-points): 5 s on 16 vCPUs (AMD EPYC).", "Our DFT code, r²SCAN DFPT Γ-point phonons, permittivity and Born charges with their ground state (36 atoms, 24 k-points, further k-points of its own for the field's response): 77 s on 16 vCPUs (AMD EPYC).", "pydefect, finite-size charge corrections, 31 runs: 1 to 4 s each on 4 vCPUs, summing to 73 s.", "Its runs, timed or not, include those on the perfect crystal, and any on an element, but not those behind its hull of competing phases."]}}